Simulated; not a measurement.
{"formula": "Co3Ni", "space_group": "P4/mmm", "property": "magnetic ground state among collinear orders", "method": {"name": "r²SCAN", "program": "dft", "known_error": "On metals of V to Ni other than oxides and halides in our tests, it told rightly whether a magnet has a net moment or is an antiferromagnet in 82 of 96, made strong magnets' net moments 14% too large on average, and gave moments to 13 of 22 that have no magnetic order. Its competing phases and elements may have used any of our builds. Put on one zero, their energies agreed within 0.13 meV per atom in nine of ten, but about one magnetic run in fifty ended in another state."}, "notes": ["The moments are spins alone, and a site's is that within a sphere whose radius is about 0.4 of its atom's shortest bond.", "A label such as Co1 counts that element's sites, in the structure's order.", "Moments that are too large can reverse the polarisation's sign, as they do in iron.", "r²SCAN puts the magnetic metals Cr, Fe and Co too low in energy beside many of their compounds, so one that has been made can seem unstable, most of all where that element is among its competing phases.", "In our tests r²SCAN made most magnetic metals' net moments too large, a few by over half. A weak moment can be several times too large, and even a large one may not be real."], "caution": "Some of these results are doubtful; see the notes after them.", "structure": {"cell": {"a": 2.469, "c": 7.039}, "sites": [["Co", "1a", 0, 0, 0], ["Co", "2h", 0.5, 0.5, 0.2487], ["Ni", "1b", 0, 0, 0.5]], "relaxed_in": "r²SCAN", "starting_structure": "a calculated one from the Alexandria database"}, "values": {"magnetic_order": "ferromagnetic", "kind_of_order_is_decided_in_this_method": true, "net_moment_μB_per_formula_unit": 6.28, "magnetisation_T": 1.71, "site_moments_μB": {"Co1": 1.91, "Co2": 2.0, "Ni": 0.77}, "spin_polarisation_at_fermi_level_percent": -65, "list_of_orders": [{"order": "parallel spins", "energy_meV_per_magnetic_atom": 0}, {"order": "spins opposed in none of the Co1–Co1 pairs at 2.47 Å, none of the Co1–Co2 pairs at 2.47 Å, none of the Co2–Co2 pairs at 3.49 Å and all at 3.54 Å (no moment on Ni)", "energy_meV_per_magnetic_atom": 48}, {"order": "spins opposed in none of the Co1–Co1 pairs at 2.47 Å, half of the Co1–Co2 pairs at 2.47 Å, 1/5 of the Co2–Co2 pairs at 3.49 Å and all at 3.54 Å (no moment on Ni)", "energy_meV_per_magnetic_atom": 165}, {"order": "spins opposed in all of the Co1–Co1 pairs at 2.47 Å, half of the Co1–Co2 pairs at 2.47 Å, 1/5 of the Co2–Co2 pairs at 3.49 Å and all at 3.54 Å (0.1 μB on Ni)", "energy_meV_per_magnetic_atom": 292}]}, "ground_state": {"method": "r²SCAN", "program": "dft", "energy_above_hull_meV_per_atom": 27}, "notes_on_the_results": {"notes": ["By their coarse meshes of k-points, the list's energies can be several meV off.", "The polarisation is averaged over about 0.1 eV, and is negative since it favours the minority spin.", "The crystal lies 27 meV per atom above another structure of this formula, one from the Materials Project in space group P6_3/mmc.", "This is the lowest state found from 20 collinear starts. The list's distances and energies, per Co or Ni atom, are from rougher runs with fewer k-points, on the structure relaxed from parallel spins. With the two compared states relaxed and with the full k-points, the best other state lies 49 meV per Co or Ni atom higher. The list leaves out further states, from +190 up."]}}